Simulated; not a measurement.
{"formula": "Ta2Te3", "space_group": "C2/m", "property": "orbital make-up of the electronic states", "method": {"name": "r²SCAN+rVV10, with Löwdin's projections of the states", "program": "our DFT code", "known_error": "In our tests on 61 crystals, our DFT code and VASP agreed within 0.05 eV on a centre and 1 point on a share nine times in ten, but another choice of orbitals often changes a share by 10 to 60% of itself, and typically moves a centre by 0.1 eV, or by 0.3 for an early metal's d and 0.7 for a metal's p."}, "notes": ["Our DFT code projects the states on free atoms' orbitals, made orthogonal by Löwdin's method, and our own script averages over energy, so counts and shares are approximate.", "A shell's centre is the mean energy of the middle 80% of its filled states, over all its element's atoms, and its marks are the means around their 10% and 90% points. Its count includes its share of the bonds, so a formally empty shell has one too.", "Energies are from the Fermi level, and states are counted down to −17 eV. A shell may have gaps between its marks, so its centre is a mean and needn't be a level. Weight in a distant band can pull a mark far out, and the centre too.", "Densities of states are of both spins, and are converged to about 5%, except beside narrow peaks and in dips. Those at the Fermi level are averaged over about 0.1 eV, so beside a steep edge they take in its tail.", "The rest of the states lies in shells that aren't named, such as most elements' outer s, or in no orbital, as between the atoms. Most metals' empty p shells aren't projected on, so their neighbours' counts and shares take in part of that weight.", "These states are calculated without spin–orbit coupling, which would split Ta 5d and Te 5p."], "caution": "The crystal's structure or ground state is in some doubt; see the notes after the results.", "values": {"filled_shells": {"Ta 5d": {"electrons_per_atom": 4.1, "centre_eV": -2.31, "lower_mark_eV": -6.8, "upper_mark_eV": -0.6}, "Te 5s": {"electrons_per_atom": 1.8, "centre_eV": -11.47, "lower_mark_eV": -12.6, "upper_mark_eV": -6.8}, "Te 5p": {"electrons_per_atom": 4.2, "centre_eV": -3.2, "lower_mark_eV": -5.4, "upper_mark_eV": -1.1}}, "states_at_the_fermi_level_per_eV_per_atom": 0.32, "mean_states_per_eV_per_atom_in_ranges_from_the_fermi_level": {"−1.5 to 0 eV": 0.74, "−0.3 to 0 eV": 0.33, "0 to 0.3 eV": 0.39, "0 to 1.5 eV": 0.32}, "shares_at_the_fermi_level_percent": {"Ta 5d": 65, "Te 5p": 30, "Te 5s": 1, "the rest": 4}, "states_at_the_fermi_level_per_eV_per_atom_of_its_element": {"Ta 5d": 0.51, "Te 5s": 0.007, "Te 5p": 0.16}}, "structure": {"cell": {"a": 14.675, "b": 3.518, "c": 12.292, "beta": 123.48}, "sites": [["Ta", "4i", 0.0835, 0, 0.1448], ["Ta", "4i", 0.2721, 0, 0.6117], ["Te", "4i", 0.0695, 0, 0.3611], ["Te", "4i", 0.3103, 0, 0.2878], ["Te", "4i", 0.3968, 0, 0.0277]], "relaxed_in": "r²SCAN+rVV10", "starting_structure": "a measured one from the Crystallography Open Database"}, "ground_state": {"method": "r²SCAN+rVV10", "program": "our DFT code", "energy_above_hull_meV_per_atom": 0, "magnetic_order": "none"}, "notes_on_the_results": {"notes": ["Within 1.5 eV of the Fermi level the density of states, per eV and atom and averaged over about 0.1 eV, is highest (1.14) at −0.85 eV. Within 1.5 eV of the Fermi level it is lowest (0.080) at +0.60 eV.", "The remaining notes are on the crystal's structure and ground state.", "Learned potentials relaxed some other structures of this formula and put them higher, and DFT didn't calculate them, so one may still be lower."]}, "run_times": {"this_property": ["Our DFT code, r²SCAN+rVV10 single point with density of states (10 atoms, 11×11×11 k-mesh, 20×20×20 k-mesh for the density of states): 4.8 min on 16 vCPUs (Intel Xeon)."]}}